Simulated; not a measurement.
{"formula": "BaCuP", "space_group": "P6_3/mmc", "property": "band gap", "method": {"name": "HSE06, without phonons or spin–orbit coupling", "program": "dft", "known_error": "In our tests HSE06 closed several narrow gaps, of up to 0.3 eV, and an optical one of 0.75 eV. A zero can also be false where the real crystal has a lower symmetry."}, "caution": "The crystal's structure or ground state is in some doubt; see the notes after the results.", "structure": {"cell": {"a": 4.189, "c": 9.21}, "sites": [["Ba", "2a", 0, 0, 0], ["Cu", "2c", "1/3", "2/3", 0.25], ["P", "2d", "1/3", "2/3", 0.75]], "relaxed_in": "r²SCAN", "starting_structure": "a calculated one from the Materials Project"}, "values": {"band_gap_eV": 0.0}, "ground_state": {"method": "r²SCAN", "program": "dft", "energy_above_hull_meV_per_atom": 0, "band_gap_eV": 0.0, "magnetic_order": "none"}, "notes_on_the_results": {"notes": ["The bands touch, cross or nearly do, so any gap is under 0.05 eV.", "The band edges aren't followed once the gap has closed, so how far the bands overlap or have crossed is unknown.", "The remaining notes are on the crystal's structure and ground state.", "Learned potentials relaxed some other structures of this formula and put them higher, and DFT didn't calculate them, so one may still be lower."]}, "run_times": {"this_property": ["HSE06 single point with band energies (6 atoms, 147 k-points, bands at 1 k-point): 38 s on 16 vCPUs (AMD EPYC)."]}}